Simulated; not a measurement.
{"title": "Selective deposition: binding and first reactions of RuO₄ [ruthenium tetroxide] on methylated amorphous SiO₂ (a model of SiOCH), with 2.8 Si–CH₃ and 1.4 OH per nm²", "notation": "A star marks what is bound to the surface. ·H marks a molecule or ligand that has taken up a hydrogen.", "series": [{"series": "Selective deposition: RuO₄ [ruthenium tetroxide] on each surface", "what_changes": "the surface"}, {"series": "Selective deposition: each precursor on methylated amorphous SiO₂ (a model of SiOCH), with 2.8 Si–CH₃ and 1.4 OH per nm²", "what_changes": "the precursor"}], "method": {"slab": "The slab was cut from a glass that the learned potential PET-MAD-S 1.6 quenched from the melt, and that r²SCAN+rVV10 relaxed to zero stress. Its lower part is held, and the cut bonds there are capped with H or OH. That potential chose which silanols to condense, and CH₃ then took the place of four of the six OH that were left. One OH lies in the open, and the other is sheltered, on a Si that also bears a CH₃. r²SCAN+rVV10 relaxed that, and found none of a learned potential's annealed forms lower. For this record DFT relaxed all but the 34 held atoms of the slab's 109 (Si₂₉C₄H₂₀O₅₆), in a periodic cell of 12.05 by 12.04 Å at 91° (1.45 nm²) that is 27.5 Å high.", "dft": "Plane-wave PAW DFT, with a cutoff of 540 eV (around which the plane waves fade out), the Γ point alone, Gaussian smearing of 0.01 eV and a dipole correction. Each gas is one molecule in a box, at the same cutoff. Structures were converged on r²SCAN+rVV10's own forces, to 0.03 eV/Å unless a doubt says otherwise, by our optimiser, in which a learned potential only chooses the next point. Each energy is then a single point with a search for lower electronic states, magnetic ones included. The values in HSE06-D3(BJ), optB88-vdW, rev-vdW-DF2 and ωB97M-V are such single points on r²SCAN+rVV10's structures, and not those methods' own minima or saddles.", "search_for_poses": "Poses of the whole molecule were proposed by the learned potential PET-MAD-S 1.6.0 and another learned potential, from 208 starts and by brief heating. DFT relaxed 7 of the lowest. The bound state is the lowest that stayed whole, of those and of the reactions' own starts, and a lower one may exist.", "search_for_reactions": "The sorts of reaction were chosen by rule, from the molecule's groups and the face's sites. Each was searched with the potential PET-MAD (PET-MAD-S 1.6, learned from r²SCAN without spin), with D3(BJ) added, from many docked starts at a few sites of each kind and from the lowest poses, by climbing from half-made bonds and by driving them. A second search with a learned potential proposed further paths. DFT followed the likeliest paths of the likeliest sorts, going by their tops and by how firmly their products are held. A product is its own path's, and a lower one may lie at another site. A saddle has a negative curvature in DFT, and was followed down on both sides. No barrier was searched for between the gas, the bound state and a path's own start. A lower path, or another reaction altogether, may exist.", "warnings": "The optimiser's points go through the program's interface for dynamics, which can warn of a trajectory's energy whenever the search jumps to an unrelated structure. A real change of electronic state at a given structure shows against its single point, and is then listed as a doubt.", "states": "All of these are r²SCAN+rVV10's, unless a key names another method. An atom's number is its place in the cell, and a bonded neighbour is any atom within about 1.3 times the sum of the covalent radii, which at a saddle can be a mere contact. Energies count from the surface before the step, with any arriving gas far away. An imaginary wavenumber is from DFT's curvature along a direction that the optimiser's model gave, so its size is a lower limit. Atoms' moments are Hirshfeld's. A slab's gap and edges are those of the whole thin slab at its k-points, surface states and underside included, so they aren't the material's own. Where a molecule has no bound empty level, its LUMO is a state of its box. The dipole is the whole cell's, and is positive where its positive end is on top. Lists of vibrations hold the other atoms still, and so can give a smaller imaginary one. Positions are those of the molecule and the atoms that hold it, with the vacuum along +z."}, "known_errors": ["This method's transition states missed our check against measurements: r²SCAN+rVV10 put 18 of 19, mostly of small molecules on silicon and metals, lower against the gas than experiments do, and was off by 0.38 eV on average (76% of their mean size, or 3.7 decades in a rate at 250 °C), and rev-vdW-DF2 by 0.30 eV (59%). A second check judged r²SCAN+rVV10's mean errors by pass marks that we fixed beforehand. Its measurements are mostly of small molecules, and its desorptions mostly of weakly bound ones, near 200 K. The 55 free-energy barriers to desorption from metals were 22% off, mostly too high, which passes, but is no better than guessing one value for all (rev-vdW-DF2 was 30% off, mostly too low, and misses). Without Au and Ag r²SCAN+rVV10's error is 32%, which would miss. The 31 on bare oxides and graphite were 18% off, which passes (rev-vdW-DF2 was 29% off, and misses). The 20 prefactors of desorption were 1.5 decades off, mostly too high, which only just passes, but is no better than guessing one value for all. The 16 free-energy barriers to a first reaction on metals were 26% off, mostly too low, which misses (rev-vdW-DF2 was 26% off, mostly too low, and misses). The 14 free-energy barriers to a layer's decomposition on metals were 51% off, mostly too high, which misses, and is no better than guessing one value for all (rev-vdW-DF2 was 50% off, and misses). The worst was four times too high, in a perfect layer that left its fragments no free site, and 3 more layers gave no value. The 10 chances that a precursor reacts at a collision were 4.2 decades off, too high in 8, which misses, and is no better than guessing one value for all (rev-vdW-DF2 was 4.0 decades off, too high in 8, and misses). About half of those references are our estimates from the dose that saturates a face, whereas the calculation is for its best site. The 12 chances that H₂ or CH₄ reacts at a collision with a metal were 1.6 decades off, too high in 12, which passes (rev-vdW-DF2 was 1.0 decades off, too high in 10, and passes). The 43 full layers' densities were 27% off, which misses. On metals the outcome was right for 42 of 43 molecules that react on heating, and 18 of 27 that leave whole, which misses. Another 5 of its slowest cases hadn't ended. No rate was checked for a precursor of Mo, Ru or Hf, on a native oxide, or for any precursor on a layer.", "In r²SCAN+rVV10, 39 bound states moved by 0.02 eV on average (1% of the binding), and by 0.2 eV at most. The tops of 34 fastest reactions moved by 0.11 eV (11% of the barrier): four were lower by 0.1 to 0.5 eV, and three were higher, the worst by 0.8 and 1.2 eV. Once a slower reaction's top fell by 0.5 eV, which made it the fastest. Both searches share their potentials and their rules for sites, so they can miss the same path.", "Outside the rates, energies are electronic ones, extrapolated to no smearing, with no zero-point, thermal or entropy terms and no spin–orbit coupling. They hold for this slab and coverage, and the slab's size wasn't varied for this case.", "The face is one ideal slab, without steps, defects or impurities other than any that its description names, and it carries one such molecule in each cell.", "These are calculated steps on ideal slabs, and no forecast of whether or where a film grows, even where the methods agree. A rule that we built on such steps called 22 of 50 published cases of selective deposition rightly (44%), where always saying “no selectivity” gets 25.", "The SiOCH slab may not be in its lowest form. "], "doubts": ["This is one patch of 1.5 nm² of one glass, whose sites differ from each other and from other patches'. It has strained small rings, and hollows about 5 Å deep. Its methyls are all on top, where a real low-k film also has them inside, and often pores.", "Some of these results are doubtful; see the notes after them."], "binding": {"value": {"quantity": "adsorption energy, which is negative where it binds. With its sign turned it's the barrier to desorption, if none lies in the way of adsorption", "eV": {"r²SCAN+rVV10": -0.6, "HSE06-D3(BJ)": -0.7, "optB88-vdW": -0.69, "rev-vdW-DF2": -0.48, "ωB97M-V": -0.58}, "agreement": "The slab's 5 methods with dispersion agree on the sign, and span 0.22 eV, or 37% of r²SCAN+rVV10's value."}, "relaxed_poses_above_the_lowest_in_r²SCAN+rVV10_eV": "0.00 (it reacted), 0.04 (it reacted), 1.12, 1.19, 1.19, 1.23, 1.26. These are the relaxations' own energies, before any search for a lower magnetic state.", "held_by": "1 hydrogen bond between its O and the face's H", "shortest_distances_Å": {"its O to the face's H": 2.04}, "states": {"the surface alone": {"bonded_neighbours_Å": {"H92": "C90 1.09", "H107": "O106 0.96"}, "bader_charges_e": {"H92": 0.02, "H107": 0.61}, "gap_eV": {"r²SCAN+rVV10": 6.29, "HSE06-D3(BJ)": 7.33}, "band_edges_from_the_vacuum_eV": {"r²SCAN+rVV10": {"highest_filled": -7.73, "lowest_empty": -1.43}, "HSE06-D3(BJ)": {"highest_filled": -8.57, "lowest_empty": -1.24}}, "dipole_e_Å": -0.13}, "the free molecule": {"bonded_neighbours_Å": {"Ru110": "O114 1.68, O111 1.68, O113 1.68, O112 1.68", "O111": "Ru110 1.68", "O112": "Ru110 1.68"}, "bader_charges_e": {"Ru110": 2.42, "O111": -0.61, "O112": -0.61}, "homo_lumo_gap_eV": {"r²SCAN+rVV10": 3.5, "HSE06-D3(BJ)": 4.49}}, "the bound molecule": {"bonded_neighbours_Å": {"H92": "C90 1.09", "H107": "O106 0.96", "Ru110": "O113 1.68, O114 1.68, O111 1.68, O112 1.69", "O111": "Ru110 1.68", "O112": "Ru110 1.69"}, "bader_charges_e": {"H92": 0.02, "H107": 0.62, "Ru110": 2.43, "O111": -0.62, "O112": -0.67, "sum over the atoms from the gas": -0.03}, "gap_eV": {"r²SCAN+rVV10": 2.01, "HSE06-D3(BJ)": 3.04}, "dipole_e_Å": -0.22}}, "vibrations": {"method": "r²SCAN+rVV10, harmonic, with imaginary wavenumbers written as negative", "moving_atoms": "HO4Ru", "zero_point_energy_less_the_reactants_eV": 0.02, "wavenumbers_per_cm": [3685, 990, 982, 973, 954, 831, 363, 357, 351, 336, 334, 302, 106, 61, 52, 51, 38, 22]}, "positions_Å": "C90 -0.23 5.13 16.08; H92 0.86 5.10 16.12; O106 -0.86 0.92 15.86; H107 0.06 1.21 15.77; Ru110 3.28 2.83 15.28; O111 3.23 4.48 15.61; O112 1.70 2.23 15.12; O113 4.14 2.57 13.87; O114 4.05 2.04 16.55"}, "reactions": [{"sort": "addition of the face's C–H to two of its oxo ligands", "equation": "C–H* + RuO₄ → C–(RuO₄·H)*", "reacting_bonds": {"where_the_path's_search_began": "at a CH₃ bonded to one Si, with that group's own hydrogen", "bonds_to_form": ["H93–O114", "O113–C90"], "bonds_to_break": ["C90–H93"]}, "outcome": "One saddle was found on the path. The product has a lower form, which a learned potential found and DFT relaxed, and the way to it wasn't calculated. The reaction energy is that form's.", "values": [{"quantity": "barrier, from the bound molecule to the highest saddle", "eV": {"r²SCAN+rVV10": 1.39, "HSE06-D3(BJ)": 1.3, "optB88-vdW": 1.37, "rev-vdW-DF2": 1.3, "ωB97M-V": 1.37}, "agreement": "The slab's 5 methods with dispersion span 0.09 eV, or 6% of r²SCAN+rVV10's value."}, {"quantity": "energy of the highest saddle, from the reactants apart", "eV": {"r²SCAN+rVV10": 0.78, "HSE06-D3(BJ)": 0.6, "optB88-vdW": 0.68, "rev-vdW-DF2": 0.83, "ωB97M-V": 0.79}, "agreement": "The slab's 5 methods with dispersion agree on the sign, and span 0.23 eV, or 29% of r²SCAN+rVV10's value."}, {"quantity": "reaction energy with all the products on the surface, from the reactants apart", "eV": {"r²SCAN+rVV10": -1.36, "HSE06-D3(BJ)": -2.16, "optB88-vdW": -1.23, "rev-vdW-DF2": -1.07, "ωB97M-V": -2.54}, "agreement": "The slab's 5 methods with dispersion agree on the sign, and span 1.47 eV, or 108% of r²SCAN+rVV10's value."}], "notes": ["In ωB97M-V the atoms' moments differ much from r²SCAN+rVV10's in the saddle."], "states": [{"state": "the path's start", "is": "a minimum", "energy_eV": -0.6, "lengths_Å": {"H93–O114": 2.48, "O113–C90": 3.62, "C90–H93": 1.09}, "bonded_neighbours_Å": {"C90": "H92 1.09, H91 1.09, H93 1.09, Si79 1.84", "H93": "C90 1.09", "O113": "Ru110 1.69", "O114": "Ru110 1.68"}, "bader_charges_e": {"C90": -0.79, "H93": 0.02, "O113": -0.67, "O114": -0.62, "sum over the atoms from the gas": -0.03}, "gap_eV": {"r²SCAN+rVV10": 2.0, "HSE06-D3(BJ)": 3.04}, "dipole_e_Å": -0.22}, {"state": "the saddle", "is": "a saddle", "energy_eV": 0.78, "lengths_Å": {"H93–O114": 1.12, "O113–C90": 2.27, "C90–H93": 1.49}, "angles_deg": {"C90–H93–O114": 168, "H93–C90–O113": 63}, "imaginary_wavenumber_per_cm": 512, "bonded_neighbours_Å": {"C90": "H92 1.08, H91 1.09, Si79 1.86", "H93": "O114 1.12", "O113": "Ru110 1.74", "O114": "H93 1.12, Ru110 1.79"}, "bader_charges_e": {"C90": -0.83, "H93": 0.44, "O113": -0.69, "O114": -0.8, "sum over the atoms from the gas": -0.55}, "gap_eV": {"r²SCAN+rVV10": 1.93, "HSE06-D3(BJ)": 2.93}, "dipole_e_Å": -0.26}, {"state": "the path's end", "is": "a minimum", "energy_eV": -0.83, "lengths_Å": {"H93–O114": 0.97, "O113–C90": 1.44, "C90–H93": 2.45}, "bonded_neighbours_Å": {"C90": "H92 1.09, H91 1.10, O113 1.44, Si79 1.88", "H93": "O114 0.97", "O113": "C90 1.44, Ru110 1.88", "O114": "H93 0.97, Ru110 1.87"}, "bader_charges_e": {"C90": -0.24, "H93": 0.58, "O113": -0.94, "O114": -0.97, "sum over the atoms from the gas": -1.17}, "gap_eV": {"r²SCAN+rVV10": 1.48, "HSE06-D3(BJ)": 2.89}, "dipole_e_Å": -0.3}, {"state": "the settled product", "bonded_neighbours_Å": {"C90": "H92 1.09, H91 1.10, O113 1.43, Si79 1.89", "H93": "O114 0.97", "O113": "C90 1.43, Ru110 1.87", "O114": "H93 0.97, Ru110 1.87"}, "bader_charges_e": {"C90": -0.21, "H93": 0.58, "O113": -0.94, "O114": -0.94}, "gap_eV": {"r²SCAN+rVV10": 1.7, "HSE06-D3(BJ)": 3.16}, "dipole_e_Å": -0.31}], "vibrations_at_its_top": {"method": "r²SCAN+rVV10, harmonic, with imaginary wavenumbers written as negative", "moving_atoms": "CH4O4Ru", "zero_point_energy_less_the_reactants_eV": -0.08, "wavenumbers_per_cm": [3588, 3208, 3100, 1543, 1403, 1135, 1051, 987, 979, 974, 863, 859, 829, 734, 618, 519, 501, 441, 338, 323, 305, 293, 242, 162, 108, 77, 41, 31, 26, -511]}, "positions_Å": {"the saddle": "Si79 11.33 6.44 14.92; C90 11.76 4.97 15.99; H91 11.77 5.09 17.08; H92 11.16 4.12 15.71; H93 13.22 5.23 15.89; Ru110 14.78 3.53 15.88; O111 15.38 2.98 17.35; O112 15.65 3.18 14.49; O113 13.08 3.15 15.72; O114 14.33 5.26 15.97", "the settled product": "Si79 11.29 6.49 14.89; C90 11.89 5.05 15.95; H91 11.75 5.24 17.03; H92 11.36 4.12 15.69; H93 15.34 5.09 14.95; Ru110 14.22 3.45 16.21; O111 14.39 3.55 17.87; O112 13.66 2.11 15.34; O113 13.28 4.96 15.64; O114 15.66 4.27 15.35"}}, {"sort": "addition of the face's O–H to its oxo ligand", "equation": "O–H* + RuO₄ → O–RuO₃(OH)*", "reacting_bonds": {"where_the_path's_search_began": "at an OH bonded to one Si, with that group's own hydrogen", "bonds_to_form": ["H107–O112", "Ru110–O106"], "bonds_to_break": ["O106–H107"]}, "outcome": "One saddle was found on the path.", "values": [{"quantity": "barrier, from the bound molecule to the highest saddle", "eV": {"r²SCAN+rVV10": 1.34, "HSE06-D3(BJ)": 1.54, "optB88-vdW": 1.38, "rev-vdW-DF2": 1.31, "ωB97M-V": 1.58}, "agreement": "The slab's 5 methods with dispersion span 0.27 eV, or 20% of r²SCAN+rVV10's value."}, {"quantity": "energy of the highest saddle, from the reactants apart", "eV": {"r²SCAN+rVV10": 0.74, "HSE06-D3(BJ)": 0.84, "optB88-vdW": 0.69, "rev-vdW-DF2": 0.83, "ωB97M-V": 0.99}, "agreement": "The slab's 5 methods with dispersion agree on the sign, and span 0.30 eV, or 41% of r²SCAN+rVV10's value."}, {"quantity": "reaction energy with all the products on the surface, from the reactants apart", "eV": {"r²SCAN+rVV10": 0.54, "HSE06-D3(BJ)": 0.66, "optB88-vdW": 0.52, "rev-vdW-DF2": 0.69, "ωB97M-V": 0.7}, "agreement": "The slab's 5 methods with dispersion agree on the sign, and span 0.18 eV, or 33% of r²SCAN+rVV10's value."}], "notes": ["In HSE06-D3(BJ) the atoms' moments differ much from r²SCAN+rVV10's in the path's end.", "In ωB97M-V the atoms' moments differ much from r²SCAN+rVV10's in the path's end."], "states": [{"state": "the saddle", "is": "a saddle", "energy_eV": 0.74, "lengths_Å": {"H107–O112": 1.09, "Ru110–O106": 2.24, "O106–H107": 1.36}, "angles_deg": {"O106–H107–O112": 134, "H107–O106–Ru110": 68}, "imaginary_wavenumber_per_cm": 597, "bonded_neighbours_Å": {"O106": "Si71 1.61, Ru110 2.24", "H107": "O112 1.09", "Ru110": "O114 1.67, O113 1.68, O111 1.68, O112 1.81, O106 2.24", "O112": "H107 1.09, Ru110 1.81"}, "bader_charges_e": {"O106": -1.44, "H107": 0.65, "Ru110": 2.44, "O112": -0.86, "sum over the atoms from the gas": -0.06}, "gap_eV": {"r²SCAN+rVV10": 1.4, "HSE06-D3(BJ)": 2.4}, "dipole_e_Å": -0.09}, {"state": "the path's end", "is": "a minimum", "energy_eV": 0.54, "lengths_Å": {"H107–O112": 0.97, "Ru110–O106": 2.01, "O106–H107": 1.85}, "bonded_neighbours_Å": {"O106": "Si71 1.62, Ru110 2.01", "H107": "O112 0.97", "Ru110": "O113 1.68, O114 1.68, O111 1.69, O112 1.90, O106 2.01", "O112": "H107 0.97, Ru110 1.90"}, "bader_charges_e": {"O106": -1.37, "H107": 0.61, "Ru110": 2.45, "O112": -0.93, "sum over the atoms from the gas": -0.13}, "gap_eV": {"r²SCAN+rVV10": 1.65, "HSE06-D3(BJ)": 2.73}, "dipole_e_Å": -0.17}]}], "other_sorts_that_were_searched": [{"sort": "a reaction in which the face's Si–O bond parts", "equation": "RuO₄ → RuO₄*, with the face's CH₄O set loose, with new covalent bonds", "outcome": "A proposed pose had this reaction, but DFT found no way to it from the gas."}], "rates": {"about": "Rates are by transition-state theory, from each named method's energies on r²SCAN+rVV10's structures, with a value for each temperature. The spread is the range of the methods' logarithms. rev-vdW-DF2 and optB88-vdW are close kin, so their agreement shows little. Gases are ideal, with their translation, rigid rotation, symmetry number and spin. Calculated vibrations are r²SCAN+rVV10's harmonic ones, of the whole molecule and of the surface's light atoms that it engages. A small imaginary one counts as real, and any under 50 cm⁻¹ is raised to that. Estimated vibrations come from a rule of ours, which turns a gas's rigid motions into soft vibrations and is fitted to calculated ones, so their prefactors are only typical ones. On 919 calculated states, most of them outside that fit, it misses the free energy's thermal part by 12% on average (about 13-fold in a rate at 280 °C), and by far more with bulky ligands, so it's shifted to match a like calculated state where there is one. Every site is taken to cover 0.2 nm², to match the calculated one, to ignore its neighbours and to trap each molecule that strikes it while it's empty. Desorption follows from that by detailed balance. “At once” marks a constant over kT/h, about 10¹³ s⁻¹, where this theory fails and no spread is given. A reaction's rate is how fast an unreacted site is converted for good, if that were its only reaction. A product can fall back until its by-product leaves, or until a further step uses it up, which is assumed to take a second. Only the time that a site spends unreacted is counted, so a rate can exceed that step's. The rate includes the wait for a molecule, so it can't exceed the collisions, and methods that all reach that limit may still differ on the barrier. Tunnelling, other conformers and a weakly bound molecule's free gliding are left out, so the spread isn't the whole error. These are single steps on an ideal face, and not rates of growth.", "celsius": [150, 250, 350, 450], "gas_pressure_Pa": 10, "log10_collisions_with_a_site_per_second": [4.3, 4.3, 4.2, 4.2], "the_whole_molecule": {"vibrations": "calculated", "entropy_of_adsorption_J_per_mol_K_at_250_C_and_1_bar": -142, "desorption": {"log10_prefactor_per_second_at_250_C": 15.4, "arrhenius_activation_energy_eV_at_250_C": {"r²SCAN+rVV10": 0.49, "rev-vdW-DF2": 0.37, "optB88-vdW": 0.58, "HSE06-D3(BJ)": 0.59, "ωB97M-V": 0.47}, "log10_rate_constant_per_second": {"r²SCAN+rVV10": [9.5, 10.7, 11.4, 11.9], "rev-vdW-DF2": [11.0, 11.9, 12.5, 12.8], "optB88-vdW": [8.5, 9.8, 10.7, 11.3], "HSE06-D3(BJ)": [8.4, 9.8, 10.6, 11.3], "ωB97M-V": [9.8, 10.9, 11.6, 12.1], "spread": [2.6, 2.1, 1.9, 1.5]}}, "log10_share_of_sites_taken_if_it_did_not_react": {"r²SCAN+rVV10": [-5.2, -6.4, -7.2, -7.8], "rev-vdW-DF2": [-6.7, -7.7, -8.2, -8.7], "optB88-vdW": [-4.2, -5.6, -6.5, -7.1], "HSE06-D3(BJ)": [-4.1, -5.5, -6.4, -7.1], "ωB97M-V": [-5.5, -6.6, -7.4, -7.9], "spread": [2.6, 2.2, 1.8, 1.6]}}, "reactions": [{"equation": "C–H* + RuO₄ → C–(RuO₄·H)*", "vibrations": "calculated", "over_its_transition_state_from_the_bound_molecule": {"log10_prefactor_per_second_at_250_C": 11.5, "arrhenius_activation_energy_eV_at_250_C": {"r²SCAN+rVV10": 1.27, "rev-vdW-DF2": 1.19, "optB88-vdW": 1.26, "HSE06-D3(BJ)": 1.18, "ωB97M-V": 1.26}, "log10_rate_constant_per_second": {"r²SCAN+rVV10": [-3.7, -0.8, 1.2, 2.6], "rev-vdW-DF2": [-2.7, 0.0, 1.8, 3.2], "optB88-vdW": [-3.6, -0.7, 1.3, 2.7], "HSE06-D3(BJ)": [-2.6, 0.1, 1.9, 3.2], "ωB97M-V": [-3.5, -0.7, 1.3, 2.7], "spread": [1.1, 0.9, 0.7, 0.6]}}, "log10_reverse_rate_constant_per_second": {"r²SCAN+rVV10": [-10.8, -6.3, -3.2, -1.0], "rev-vdW-DF2": [-7.9, -3.9, -1.2, 0.7], "optB88-vdW": [-8.2, -4.1, -1.4, 0.6], "HSE06-D3(BJ)": [-18.2, -12.3, -8.2, -5.3], "ωB97M-V": [-25.0, -17.8, -12.8, -9.3], "spread": [17.1, 13.9, 11.6, 10.0]}, "log10_chance_that_a_colliding_molecule_reacts_before_it_leaves": {"r²SCAN+rVV10": [-13.2, -11.5, -10.2, -9.4], "rev-vdW-DF2": [-13.8, -11.9, -10.6, -10.5], "optB88-vdW": [-12.0, -10.5, -9.5, -9.3], "HSE06-D3(BJ)": [-11.0, -9.7, -8.8, -8.0], "ωB97M-V": [-13.3, -11.5, -10.3, -9.4], "spread": [2.8, 2.2, 1.8, 2.5]}, "log10_rate_per_site_per_second_if_it_were_the_only_reaction": {"r²SCAN+rVV10": [-8.9, -7.2, -6.0, -5.2], "rev-vdW-DF2": [-9.5, -7.7, -6.4, -6.3], "optB88-vdW": [-7.7, -6.3, -5.2, -5.2], "HSE06-D3(BJ)": [-6.7, -5.4, -4.5, -3.9], "ωB97M-V": [-9.0, -7.3, -6.1, -5.2], "spread": [2.8, 2.3, 1.9, 2.4]}}, {"equation": "O–H* + RuO₄ → O–RuO₃(OH)*", "note": "By r²SCAN+rVV10 at 150 °C its product mostly falls back, so its rate rests on the assumed further step, and would be higher if that is quicker.", "vibrations": "calculated and estimated", "over_its_transition_state_from_the_bound_molecule": {"log10_prefactor_per_second_at_250_C": 11.5, "log10_rate_constant_per_second": {"r²SCAN+rVV10": [-3.2, -0.4, 1.5, 2.9], "rev-vdW-DF2": [-2.7, 0.0, 1.8, 3.2], "optB88-vdW": [-3.7, -0.8, 1.2, 2.6], "HSE06-D3(BJ)": [-5.6, -2.3, -0.1, 1.5], "ωB97M-V": [-6.0, -2.6, -0.4, 1.3], "spread": [3.3, 2.6, 2.2, 1.9]}}, "log10_rate_per_site_per_second_if_it_were_the_only_reaction": {"r²SCAN+rVV10": [-20.7, -19.2, -18.2, -17.4], "rev-vdW-DF2": [-22.4, -20.6, -19.4, -18.4], "optB88-vdW": [-20.4, -19.0, -18.0, -17.3], "HSE06-D3(BJ)": [-22.1, -20.4, -19.1, -18.3], "ωB97M-V": [-22.7, -20.8, -19.5, -18.6], "spread": [2.3, 1.8, 1.5, 1.3]}}]}, "notes_on_the_results": {"doubts": ["The search for poses also met a reacted state at about -1.7 eV in r²SCAN+rVV10, below the bound molecule and every product on the surface that is given. No path to it is given, so the molecule may be held more firmly than these values and rates suggest."]}, "run_times": ["placing of the adsorbate's starts, by geometry alone: 2 s on 4 vCPUs (Intel Xeon).", "relaxations with a learned potential, and not DFT, 2 runs (114 atoms): 2 to 33 s each on one shared H100.", "anneals by molecular dynamics, and relaxations with a learned potential, and not DFT, 4 runs (114 atoms): 29 to 57 s each on one shared H100.", "search for poses with the learned potential PET-MAD-S 1.6.0 and D3 (114 atoms): 1,658 s on 16 vCPUs (AMD EPYC).", "r²SCAN+rVV10 relaxation, with the learned potential PET-MAD choosing the steps, 15 runs (109 to 114 atoms): 32 to 117 s each on 16 vCPUs (AMD EPYC).", "r²SCAN+rVV10 single point, with a search for lower electronic states, 15 runs (109 to 114 atoms): 43 to 150 s each on 16 vCPUs (AMD EPYC).", "r²SCAN+rVV10 relaxation of a molecule in the DFT code, with the learned potential PET-MAD choosing the steps (5 atoms): 27 s on 8 vCPUs (AMD EPYC).", "r²SCAN+rVV10 single point of a molecule in the DFT code, with a search for lower electronic states (5 atoms): 35 s on 8 vCPUs (AMD EPYC).", "search for the step's paths with the learned potential PET-MAD and D3(BJ), 2 runs (114 atoms): 1,743 to 3,232 s each on 16 vCPUs (AMD EPYC).", "first guesses at the step's saddles with the learned potential PET-MAD and D3(BJ), 2 runs (114 atoms): 268 to 311 s each on 16 vCPUs (AMD EPYC, Intel Xeon).", "searches for saddles and their ends with a learned potential, and not DFT, 6 runs (114 atoms): 20 to 83 s each on one shared H100.", "turning groups about their bonds, with no energies, 2 runs: 2 s each on 4 vCPUs (AMD EPYC).", "checks of the proposed structures with the learned potential PET-MAD and D3(BJ), 2 runs (114 atoms): 107 to 291 s each on 8 vCPUs (AMD EPYC, Intel Xeon).", "r²SCAN+rVV10 search for saddles and their ends in the DFT code, with the learned potential PET-MAD choosing the steps, 3 runs (114 atoms): 967 to 6,980 s each on 16 vCPUs (AMD EPYC).", "rev-vdW-DF2 single point of a molecule in the DFT code, with a search for lower electronic states (5 atoms): 14 s on 8 vCPUs (AMD EPYC).", "optB88-vdW single point of a molecule in the DFT code, with a search for lower electronic states (5 atoms): 13 s on 8 vCPUs (AMD EPYC).", "HSE06-D3(BJ) single point of a molecule in the DFT code, with a search for lower electronic states (5 atoms): 16 s on 8 vCPUs (AMD EPYC).", "ωB97M-V single point of a molecule in the DFT code, with a search for lower electronic states (5 atoms): 36 s on 8 vCPUs (AMD EPYC).", "rev-vdW-DF2 single point, with a search for lower electronic states, 4 runs (109 to 114 atoms): 32 to 118 s each on 16 vCPUs (AMD EPYC).", "optB88-vdW single point, with a search for lower electronic states, 4 runs (109 to 114 atoms): 42 to 122 s each on 16 vCPUs (AMD EPYC).", "HSE06-D3(BJ) single point, with a search for lower electronic states, 4 runs (109 to 114 atoms): 13 to 23 s each on one H200.", "ωB97M-V single point, with a search for lower electronic states, 3 runs (109 to 114 atoms): 26 to 48 s each on one H200.", "rev-vdW-DF2 single points on 3 structures in the DFT code, with a search for lower electronic states, 2 runs (114 atoms): 173 to 199 s each on 16 vCPUs (AMD EPYC).", "optB88-vdW single points on 3 structures in the DFT code, with a search for lower electronic states, 2 runs (114 atoms): 138 to 278 s each on 16 vCPUs (AMD EPYC).", "HSE06-D3(BJ) single points on 3 structures in the DFT code, with a search for lower electronic states, 2 runs (114 atoms): 48 to 55 s each on one H200.", "ωB97M-V single points on 3 structures in the DFT code, with a search for lower electronic states, 2 runs (114 atoms): 117 to 159 s each on one H200.", "r²SCAN+rVV10 force constants by finite differences in the DFT code, 5 runs (109 to 114 atoms): 74 to 644 s each on 16 vCPUs (AMD EPYC).", "r²SCAN+rVV10 force constants by finite differences in the DFT code (5 atoms): 96 s on 8 vCPUs (AMD EPYC)."]}